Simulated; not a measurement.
{"formula": "Cs2RbVCl6", "space_group": "Fm-3m", "property": "electric field gradients and quadrupole couplings", "method": {"name": "r²SCAN+U+rVV10 (U = 1 eV on V)", "program": "dft", "known_error": "In our tests on 74 crystals, none a known magnet or with a U, 83 quadrupole couplings lay typically 10% from the measured ones, but small ones can be far off, and in four salts with nearly degenerate d orbitals Fe's Mössbauer splittings were mostly 1.6 to 3 times too large."}, "notes": ["The gradients are for atoms at rest. Vzz is the tensor's principal value of largest size. A coupling is the size of eQVzz/h, for the isotope's tabulated quadrupole moment Q (Stone, IAEA, INDC(NDS)-0833, 2021).", "The gradients are those of the magnetic state, whose order, uneven filling of the orbitals or slight distortion can give a site a gradient or an asymmetry that the structure's symmetry forbids. Where it makes a site's atoms differ, the largest is given. An NQR line leaves out the hyperfine field of that order, which would split it.", "The remaining notes are on the crystal's structure and ground state.", "In our tests on five chlorides and bromides, the gap in r²SCAN with a U was up to 1.5 eV too narrow.", "r²SCAN+U+rVV10 can choose the wrong magnetic order, or give one to a crystal that really has none."], "caution": "The crystal's structure or ground state is in some doubt; see the notes after the results.", "values": {"sites": {"Cs": {"Vzz_1e21_V_per_m2": 0.39, "asymmetry": 0.0, "isotope": "133Cs", "quadrupole_coupling_size_MHz": 0.033, "highest_NQR_line_MHz": 0.007}, "Rb": {"Vzz_1e21_V_per_m2": -0.04, "asymmetry": 0.0, "isotope": "87Rb", "quadrupole_coupling_size_MHz": 0.129, "highest_NQR_line_MHz": 0.065}, "V": {"Vzz_1e21_V_per_m2": 7.6, "asymmetry": 0.0, "isotope": "51V", "quadrupole_coupling_size_MHz": 9.55, "highest_NQR_line_MHz": 2.05}, "Cl": {"Vzz_1e21_V_per_m2": 8.1, "asymmetry": 0.23, "Vzz_axis": "along ⟨100⟩ (towards a neighbouring V)", "isotope": "35Cl", "quadrupole_coupling_size_MHz": 16.0, "highest_NQR_line_MHz": 8.07}}}, "structure": {"cell": {"a": 10.834}, "sites": [["Cs", "8c", 0.25, 0.25, 0.25], ["Rb", "4a", 0, 0, 0], ["V", "4b", 0.5, 0.5, 0.5], ["Cl", "24e", 0.28, 0, 0]], "relaxed_in": "r²SCAN+U+rVV10 (U = 1 eV on V)", "starting_structure": "a calculated one from the Alexandria database"}, "ground_state": {"method": "r²SCAN+U+rVV10", "program": "dft", "energy_above_hull_meV_per_atom": 15, "magnetic_order": "ferromagnetic", "kind_of_order_is_decided_in_this_method": false}, "notes_on_the_results": {"notes": ["By Löwdin's projections, Cl's p orbital along the axis of Vzz holds 1.76 electrons, and the two across it 1.89 each on average. These counts move charge from anions to cations, so they compare only between sites with like neighbours, and to about 0.03 electron. In our tests an imbalance of under 0.2 electron followed the gradient poorly.", "The remaining notes are on the crystal's structure and ground state.", "The magnetic order is undecided, since the lowest states are too close to rank with confidence. The spins lie 7.7 Å or more apart and hardly couple, so they would be paramagnetic at all but the lowest temperatures.", "The gap depends on the order: in r²SCAN+U+rVV10 and on the same k-points, another state, with opposed spins and no net moment, has a gap that is 0.07 eV wider.", "The electrons with a U may settle in several states, and this is the lowest that a search found in this cell."]}, "run_times": {"this_property": ["r²SCAN+U+rVV10 single point with electric field gradients (10 atoms, 128 k-points, spin-polarised): 45 s on 4 vCPUs (Intel Xeon).", "r²SCAN+U+rVV10 single point (10 atoms, 128 k-points, spin-polarised): 46 s on 4 vCPUs (Intel Xeon).", "Together these used 6.1 vCPU-minutes."]}}